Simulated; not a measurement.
{"material": "amorphous Ga₂₉In₂₉Sn₂₈Hf₁₄ oxide", "family": "amorphous oxide semiconductors", "design": {"base": "Ga", "second": "In", "second_percent": 29, "third": "Hf", "third_percent": 14, "fourth": "Sn", "fourth_percent": 28}, "nominal_atomic_percent": {"Ga": 10.7, "Hf": 5.17, "In": 10.7, "O": 63.1, "Sn": 10.33}, "method": "One cell of this glass, which learned potentials quenched from the melt and DFT then relaxed. One cell's values scatter about the glass's. Springs kept the hot anions from pairing. So fast a quench leaves more disorder than a real glass has, and the composition may really crystallise or unmix. VASP then calculated the cells in r²SCAN+rVV10 at one k-point, without spin. A cell counts as relaxed if no force is over 0.15 eV/Å. A learned potential proposes how the ions follow a strain or a field, and directions in which it slides are pinned. That can leave one cell's modulus a fifth too high. The moduli are Voigt's averages, an upper bound. Neighbours are counted within 1.32 times the cation's usual distance to its three nearest anions, and their means are over the cations. The mean bond length averages each kind of bond's median. The formation energy is from the elements' crystals and molecules, whose runs had their own cutoff and k-meshes, with no correction. The electrons' responses are plain r²SCAN's. ε∞ is from our DFT code, by perturbation theory on a 3×3×3 mesh, with the cells as VASP had relaxed them. The ions' part of κ is VASP's, with Born charges from a finite field at one k-point. The spectrum is VASP's, of independent electrons on a 3×3×3 mesh, with the empty bands raised by HSE06's shift. Tauc's line is fitted where α is 30,000 to 200,000 per cm, and no gap is given where it ends well below the cells' lowest transitions. The index is at 633 nm, from our DFT code's ε∞, with that spectrum's dispersion.", "check_against_measurements": {"summary": "Against measurements on dense films and bulk glasses of oxides and oxynitrides, this method's mean error, and its root-mean-square error in a change, were: density 1% low and 5% (45 cases); Young's modulus 18% low and 21% (29 cases); index 1% high and 3% (34 cases); dielectric constant κ 3% low and 37% (76 cases); Tauc gap 13% low and 23% (31 cases, and 1 with no value). Over amorphous materials of all sorts, they were 1% high and 2% for 50 bond lengths, and 1% high and 13% for 53 coordination numbers. No formation energy or thermal conductivity was compared. Those cases had ε∞ from VASP's finite field at one k-point, so the index and κ with our DFT code's ε∞ haven't been compared with measurements.", "properties": {"density": {"bar": "met", "least_change_taken_as_resolved": "12%"}, "Young's modulus": {"bar": "missed, with an error in a change of 21% (23% among films), against a bar of 11% and 64% for predicting no change", "least_change_taken_as_resolved": "26%"}, "refractive index": {"bar": "missed, with an error in a change of 4.1% among films, against a bar of 3.5% and 19% for predicting no change", "least_change_taken_as_resolved": "7%"}, "dielectric constant κ": {"bar": "missed, with an error in a change of 37% (45% among films), against a bar of 15% and 90% for predicting no change", "least_change_taken_as_resolved": "57%"}, "mean bond length": {"bar": "missed, with an error in a change of 2.7% among films, against a bar of 2% and 22% for predicting no change", "least_change_taken_as_resolved": "4%"}, "mean coordination number": {"bar": "missed, with an error in a change of 13% (15% among films), against a bar of 10% and 69% for predicting no change", "least_change_taken_as_resolved": "17%"}}}, "atoms_in_the_cell": {"Ga": 11, "Hf": 5, "In": 11, "O": 63, "Sn": 10}, "density_g_per_cm3": 6.615, "youngs_modulus_gpa": 106.503, "mean_coordination": 5.378, "mean_bond_length_angstrom": 2.049, "formation_energy_ev_per_atom": -2.108, "static_dielectric_constant": 14.359, "refractive_index": 2.051, "bulk_modulus_gpa": 94.187, "shear_modulus_gpa": 40.602, "electronic_dielectric_constant": 4.047, "hse06_gap_between_levels_at_gamma_ev": 3.029, "failures": [], "structure_from_the_learned_potential": {"cubic_cell_side_angstrom": 10.881, "positions_angstrom": {"Ga": [[7.965, 10.754, 8.669], [9.906, 1.938, 2.183], [9.011, 9.623, 6.012], [7.384, 0.567, 3.529], [0.553, 10.61, 4.074], [0.173, 0.742, 7.237], [1.473, 8.184, 0.469], [5.194, 7.526, 3.2], [4.428, 7.388, 10.387], [8.169, 1.89, 6.228], [0.284, 2.855, 4.695]], "Hf": [[2.13, 6.639, 8.335], [1.796, 0.637, 1.295], [3.005, 4.938, 4.839], [5.856, 3.398, 5.085], [10.492, 8.514, 8.838]], "In": [[4.944, 6.733, 6.911], [10.764, 6.308, 5.623], [7.871, 3.164, 10.366], [9.505, 10.132, 1.035], [10.155, 5.692, 10.793], [6.054, 10.063, 0.305], [2.012, 3.115, 9.635], [8.153, 4.31, 2.874], [8.045, 5.945, 8.352], [2.629, 8.262, 5.14], [2.8, 10.418, 9.214]], "O": [[3.128, 8.328, 9.247], [3.327, 1.559, 2.169], [9.026, 0.336, 2.806], [0.622, 7.566, 7.312], [3.637, 6.927, 3.858], [6.215, 0.508, 2.067], [1.414, 4.743, 8.351], [6.41, 2.367, 6.785], [3.741, 2.98, 5.137], [8.302, 5.439, 0.935], [0.193, 9.491, 2.637], [0.779, 1.368, 3.272], [0.896, 7.445, 4.307], [10.082, 3.384, 3.301], [7.209, 1.553, 9.236], [1.048, 4.454, 5.448], [8.875, 9.189, 7.808], [8.035, 10.227, 10.457], [0.851, 6.99, 9.846], [10.717, 1.035, 0.799], [7.45, 4.688, 4.916], [0.847, 10.209, 8.258], [7.562, 10.484, 5.203], [5.804, 2.966, 0.18], [4.164, 3.05, 8.709], [9.781, 2.86, 6.079], [3.669, 0.61, 7.442], [4.972, 0.466, 4.878], [2.53, 4.538, 3.006], [0.466, 2.204, 8.424], [9.084, 7.142, 9.64], [6.155, 8.14, 10.165], [10.87, 9.175, 10.685], [4.197, 6.075, 8.812], [0.477, 6.799, 1.528], [5.647, 8.482, 1.722], [10.544, 10.508, 5.645], [2.972, 7.029, 0.727], [5.792, 3.477, 3.071], [6.756, 4.537, 9.057], [2.765, 6.433, 6.359], [5.421, 5.951, 0.395], [3.276, 4.183, 0.1], [4.938, 5.138, 5.593], [9.07, 0.791, 7.422], [8.66, 8.24, 1.758], [9.137, 8.051, 5.054], [9.401, 4.232, 9.321], [7.547, 2.133, 4.474], [2.263, 1.241, 10.373], [2.324, 10.254, 4.656], [1.287, 1.674, 5.895], [6.135, 8.219, 4.699], [2.439, 9.744, 0.76], [9.558, 5.457, 6.982], [7.004, 6.905, 6.827], [9.364, 6.017, 3.767], [8.369, 2.743, 1.43], [6.691, 6.375, 2.96], [0.7, 4.24, 0.354], [4.739, 0.2, 9.974], [6.322, 10.505, 7.722], [4.223, 8.687, 6.519]], "Sn": [[7.08, 7.074, 0.955], [7.592, 6.695, 4.832], [5.099, 2.176, 1.806], [5.748, 9.852, 5.923], [10.561, 3.856, 7.681], [5.355, 1.429, 8.407], [10.216, 7.683, 2.985], [3.164, 1.067, 5.529], [2.101, 5.3, 1.304], [4.978, 4.455, 9.951]]}}, "structure_relaxed_by_dft": {"cubic_cell_side_angstrom": 10.871, "positions_angstrom": {"Ga": [[7.954, 10.735, 8.659], [9.901, 1.941, 2.178], [8.995, 9.626, 6.008], [7.363, 0.579, 3.511], [0.556, 10.595, 4.067], [0.172, 0.747, 7.228], [1.483, 8.17, 0.48], [5.185, 7.492, 3.176], [4.438, 7.384, 10.374], [8.158, 1.901, 6.216], [0.292, 2.868, 4.689]], "Hf": [[2.133, 6.637, 8.331], [1.783, 0.614, 1.311], [2.99, 4.94, 4.851], [5.843, 3.398, 5.07], [10.479, 8.521, 8.839]], "In": [[4.946, 6.733, 6.915], [10.743, 6.326, 5.634], [7.878, 3.16, 10.36], [9.492, 10.123, 1.041], [10.159, 5.681, 10.782], [6.043, 10.052, 0.304], [2.014, 3.102, 9.642], [8.151, 4.306, 2.876], [8.031, 5.969, 8.356], [2.631, 8.258, 5.122], [2.803, 10.415, 9.196]], "O": [[3.128, 8.324, 9.236], [3.306, 1.547, 2.201], [9.02, 0.334, 2.813], [0.617, 7.566, 7.314], [3.62, 6.891, 3.842], [6.184, 0.515, 2.053], [1.432, 4.74, 8.358], [6.393, 2.368, 6.771], [3.733, 2.99, 5.141], [8.308, 5.416, 0.93], [0.196, 9.478, 2.626], [0.781, 1.366, 3.254], [0.897, 7.445, 4.306], [10.083, 3.401, 3.294], [7.215, 1.557, 9.214], [1.042, 4.461, 5.486], [8.855, 9.159, 7.804], [8.024, 10.209, 10.45], [0.844, 6.989, 9.833], [10.703, 1.032, 0.785], [7.436, 4.69, 4.914], [0.833, 10.202, 8.269], [7.548, 10.484, 5.188], [5.811, 2.951, 0.168], [4.153, 3.049, 8.706], [9.775, 2.862, 6.079], [3.663, 0.615, 7.419], [4.977, 0.486, 4.858], [2.464, 4.502, 3.034], [0.472, 2.208, 8.413], [9.061, 7.15, 9.668], [6.169, 8.129, 10.128], [10.863, 9.164, 10.69], [4.187, 6.06, 8.809], [0.486, 6.776, 1.535], [5.636, 8.464, 1.697], [10.551, 10.482, 5.645], [2.977, 6.991, 0.713], [5.744, 3.489, 3.056], [6.756, 4.543, 9.059], [2.757, 6.433, 6.355], [5.432, 5.94, 0.399], [3.301, 4.132, 0.155], [4.934, 5.145, 5.585], [9.061, 0.772, 7.394], [8.653, 8.226, 1.758], [9.119, 8.053, 5.038], [9.404, 4.228, 9.308], [7.538, 2.155, 4.45], [2.262, 1.227, 10.381], [2.339, 10.249, 4.636], [1.287, 1.675, 5.879], [6.119, 8.212, 4.678], [2.465, 9.718, 0.789], [9.538, 5.465, 6.986], [7.002, 6.912, 6.817], [9.366, 6.005, 3.769], [8.349, 2.733, 1.441], [6.698, 6.363, 2.941], [0.713, 4.222, 0.353], [4.736, 0.204, 9.957], [6.311, 10.494, 7.704], [4.214, 8.683, 6.505]], "Sn": [[7.098, 7.062, 0.929], [7.58, 6.695, 4.823], [5.06, 2.185, 1.785], [5.736, 9.847, 5.905], [10.569, 3.87, 7.668], [5.351, 1.434, 8.395], [10.21, 7.668, 2.98], [3.163, 1.075, 5.507], [2.111, 5.274, 1.318], [4.975, 4.448, 9.948]]}}, "run_times": ["r²SCAN response to a field in our DFT code, 3 runs (100 to 103 atoms): 33 to 35 s each on one H100."]}